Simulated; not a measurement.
{"what": "The passage of one Kr atom from the gas through graphene with a 16-atom hole (four rings, fused as in pyrene) whose 10 rim atoms each carry one F.", "series": ["Gases through graphene with a 16-atom hole (four rings, fused as in pyrene) whose 10 rim atoms each carry one F (the gas changes)", "Kr through openings in graphene (the opening changes)"], "method": "Plane-wave PAW DFT in VASP 6.6.1, with Gaussian smearing of 0.05 eV, and a correction of the energy for the cell's dipole. Structures, and every value that names no other method, are from r²SCAN+rVV10 on a shifted 2×2 k-mesh, at its own lattice constant. Structures, paths and vibrations are on quicker settings (450 eV, coarser grids and softer datasets), and the values under energies are single points at 500 eV. At each minimum and top the next lower total moment was tried too. So was the next higher, if the free guest and the empty sheet have that much, if moments were opposed, or if the gap for turning a spin was under 1.2 eV. Where a low-lying state had two or more unpaired electrons on separate atoms, one start with those opposed was tried as well. The values of HSE06+D3(BJ), rev-vdW-DF2, RPBE+D3(0) are single points at those structures, from r²SCAN+rVV10's lowest spin state and any of another total within 0.4 eV, and not their own minima or saddles. D3 is added by the library dftd3, with no three-body term. Each value under energies includes the change that r²SCAN+rVV10 gave on a shifted 4×4 k-mesh. The periodic cell is neutral, with one guest, and the sheet free-standing, with no substrate or field. Spin is collinear, with no spin–orbit coupling. Energies are static, with no zero-point or thermal terms, except where they say so.", "search": "The learned potential PET-MAD-S 1.6 proposed the structures. It relaxed the gas from 36 random places and turns within the sheet, each at a fixed height and within 3.1 Å of the defect's middle, and from ten above it. From 1 of the lowest of those in which the gas and the sheet stayed whole, it pulled the gas out to both sides, which gave 1 whole way through. r²SCAN+rVV10 followed the lowest from end to end, by our own optimiser: each image was relaxed across the path, with a spring to its proposed place, and the saddles of any highest humps were then converged with no spring. A saddle's order was tested only in the gas's own vibrations. Minima were relaxed in r²SCAN+rVV10 with every atom free and the cell fixed. No way was tried on which the gas comes out in pieces or changes atoms with the sheet, and reactions weren't searched for, so a lower route or minimum may exist.", "lab_check": "This kind missed four of its five marks against measurements, in r²SCAN+rVV10, one of them only for want of two rates. The barriers out of bilayer silica's cage for Ar, Kr and Xe are 1% under, 11% over and 22% over those that we infer from release temperatures on Ru (Zhong et al., Adv. Funct. Mater. 29, 1806583), so their rise from Ar to Xe is 57% too steep. Ten wells on graphene are 19% deeper in all than values scaled from graphite's, and neon's twice as deep. Three wells' heights are within 4%. Of twelve measured limits on rates through perfect sheets, ten are met, and for two we have no rate. We found no measured barrier for a known vacancy, boundary or hole, so those are unchecked.", "known_errors": "The search can miss a lower path or minimum. Eight random cases were searched again, harder and from another seed: seven gave the same within 2 meV, and one a top 16% higher. In cells 1.8 times as large, three cases on graphene and h-BN had tops and wells within 7%. The other functionals are at the main one's lattice constant, so part of their spread is strain. In graphene and h-BN, RPBE gains about 0.8 eV for each Å by which the sheet's bonds lengthen in all, which can be most of a low barrier, and rev-vdW-DF2 a third of that. On the chalcogenides that turns the relaxations' noise into up to 0.01 eV, or all of helium's well. ", "definitions": "Energies count from the free, relaxed gas and the empty sheet, unless they say otherwise. The path runs from above the sheet to below it. A height is that of the gas's centre of mass over the sheet's middle plane, as that lies about the opening. A well is a minimum in which the gas is whole, and none of its atoms lies within 1.2 times their covalent radii's sum of one of the sheet's. A minimum that fails that test counts as bonded, but for a noble gas's. The energy that is simply called the well's is that of the lowest before the path's first hump, or where the faces are alike, of any deeper one after its last, whose mirror image would come first. One within the opening is any between the first and last humps, and can lie outside the sheet. The contacts are the shortest, and the tightest for the atoms' covalent radii, and needn't be whole shells. An element's widening is the mean move, away from the gas and within the sheet's plane, of its atom that is nearest to the gas and any up to 0.3 Å further.", "empty_sheet": {"cell": "C112F10", "lattice_constant_A": 2.456, "faces_are_alike": true, "widest_straight_channel_radius_to_the_nuclei_A": 2.82, "buckling_A": 1.07, "cell_moment_muB": {"HSE06+D3(BJ)": 0.95, "rev-vdW-DF2": 0.0, "RPBE+D3(0)": 0.02}, "about_the_moments": "On so coarse a k-mesh a hybrid can give a sheet with little or no gap a false moment.", "about": "This is the lowest form that was found from starts near the plain cut. One whose atoms have hopped to other sites could be lower.", "largest_move_as_the_opening_relaxed_A": 1.67}, "free_gas": {"moment_muB": 0}, "outcome": "In r²SCAN+rVV10 the top lies under the free gas, so it's a barrier only to a molecule that has settled in a well.", "energies": {"top_over_the_free_gas_eV": {"r²SCAN+rVV10": -0.031, "rev-vdW-DF2": 0.02, "RPBE+D3(0)": 0.11}, "well_over_the_free_gas_eV": {"r²SCAN+rVV10": -0.146, "HSE06+D3(BJ)": -0.113, "rev-vdW-DF2": -0.115, "RPBE+D3(0)": -0.074}, "top_over_the_well_eV": {"r²SCAN+rVV10": 0.115, "rev-vdW-DF2": 0.136, "RPBE+D3(0)": 0.184}}, "the_gas's_vibrations_per_cm": {"about": "Harmonic, with the sheet held still, and negative where imaginary. Those under about 100 are within the noise.", "at_the_top": [67, 107], "along_the_path": 18}, "what_zero_point_energy_would_add_to_the_top_eV": 0.011, "well_before_the_top": {"height_A": 1.48, "from_the_axis_A": 0.8, "closest_contacts_A": ["Kr to F 3.17", "Kr to F 3.20", "Kr to F 3.20"], "bader_charge_e": 0.02, "largest_move_of_a_sheet_atom_A": 0.02, "cell_moment_muB": {"HSE06+D3(BJ)": 0.95, "rev-vdW-DF2": 0.0, "RPBE+D3(0)": 0.01}, "about_the_moments": "On so coarse a k-mesh a hybrid can give a sheet with little or no gap a false moment."}, "top_of_the_path": {"height_A": -0.02, "from_the_axis_A": 0.0, "closest_contacts_A": ["Kr to F 3.00", "Kr to F 3.00", "Kr to F 3.00", "Kr to F 3.01"], "bader_charge_e": 0.03, "widening_A": {"F": 0.03}, "largest_move_of_a_sheet_atom_A": 0.07, "cell_moment_muB": {"r²SCAN+rVV10": 0.02, "rev-vdW-DF2": 0.0, "RPBE+D3(0)": 0.0}, "energy_of_deforming_the_sheet_alone_eV": 0.02}, "path": {"about": "In r²SCAN+rVV10 on the quicker settings and the coarser mesh, with the smearing's entropy. Here energies count from the first image, in which the gas is already near the sheet, at about -0.04 eV from the free gas. The images include the saddles that were climbed. The others are only roughly relaxed, on springs, and can lie a few per cent over those. Of two humps that mirror each other only one was climbed.", "images_height_A": [4.01, 3.48, 2.95, 2.42, 1.89, 1.36, 0.91, 0.45, -0.02, -0.44, -0.91, -1.37, -1.9, -2.42, -2.95, -3.48, -4.01], "images_eV": [0.0, -0.02, -0.05, -0.08, -0.1, -0.1, -0.07, -0.02, 0.01, -0.02, -0.07, -0.1, -0.1, -0.08, -0.05, -0.02, 0.0], "images_cell_moment_muB": [0.2, 0.2, 0.2, 0.2, 0.2, 0.2, 0.2, 0.2, 0.1, 0.3, 0.2, 0.2, 0.2, 0.2, 0.2, 0.2, 0.2], "saddles": [{"height_A": -0.02, "eV": 0.01}]}, "structures": {"about": "Cartesian positions in Å, from r²SCAN+rVV10, of the guest and then of 30 of the sheet's atoms about its way.", "cell": [[19.648, 0.0, 0.0], [-9.824, 17.016, 0.0], [0.0, 0.0, 14.0]], "empty": ["C -1.84 4.01 0.53", "C 1.84 -4.02 -0.53", "C 3.05 -4.62 -0.24", "C -0.60 4.66 0.37", "C 0.64 4.01 0.43", "C 4.38 -2.53 0.04", "C 4.40 0.42 -0.53", "C 5.53 -0.33 -0.24", "C 3.15 2.56 -0.45", "C 4.34 1.81 -0.38", "C 1.83 4.61 0.08", "C 3.08 3.89 -0.09", "C -4.40 -0.41 0.53", "C -3.08 -3.89 0.08", "C -1.83 -4.61 -0.08", "C -4.34 -1.81 0.37", "C -3.15 -2.56 0.44", "C -4.38 2.53 -0.05", "C -0.64 -4.01 -0.44", "C 0.60 -4.66 -0.37", "F -0.66 -2.74 -0.89", "F -2.04 -1.94 0.89", "F -3.31 0.21 1.01", "F -3.34 1.93 -0.65", "F -1.84 2.76 1.00", "F 0.66 2.74 0.88", "F 2.05 1.94 -0.90", "F 3.31 -0.21 -1.01", "F 3.34 -1.93 0.64", "F 1.84 -2.76 -1.01"], "well_before_the_top": ["Kr 0.69 -0.40 1.49", "C -1.84 4.02 0.53", "C 1.84 -4.01 -0.52", "C 3.05 -4.62 -0.23", "C -0.60 4.66 0.37", "C 0.64 4.01 0.44", "C 4.39 -2.53 0.04", "C 4.39 0.41 -0.52", "C 5.53 -0.34 -0.24", "C 3.15 2.56 -0.43", "C 4.34 1.81 -0.37", "C 1.83 4.61 0.08", "C 3.08 3.89 -0.08", "C -4.40 -0.42 0.54", "C -3.08 -3.89 0.09", "C -1.83 -4.61 -0.07", "C -4.34 -1.81 0.38", "C -3.15 -2.56 0.45", "C -4.38 2.53 -0.04", "C -0.64 -4.00 -0.42", "C 0.60 -4.66 -0.36", "F -0.66 -2.74 -0.87", "F -2.05 -1.95 0.91", "F -3.31 0.21 1.02", "F -3.34 1.93 -0.64", "F -1.83 2.76 1.01", "F 0.66 2.75 0.90", "F 2.04 1.94 -0.88", "F 3.31 -0.21 -1.00", "F 3.35 -1.93 0.65", "F 1.83 -2.76 -1.00"], "top_of_the_path": ["Kr 0.00 0.00 -0.02", "C -1.83 4.02 0.56", "C 1.83 -4.02 -0.56", "C 3.05 -4.62 -0.27", "C -0.60 4.67 0.39", "C 0.65 4.02 0.46", "C 4.37 -2.53 0.00", "C 4.40 0.43 -0.56", "C 5.53 -0.33 -0.26", "C 3.16 2.58 -0.46", "C 4.34 1.82 -0.39", "C 1.84 4.62 0.08", "C 3.08 3.91 -0.08", "C -4.40 -0.43 0.56", "C -3.08 -3.90 0.08", "C -1.84 -4.62 -0.08", "C -4.34 -1.82 0.39", "C -3.16 -2.58 0.46", "C -4.37 2.52 0.00", "C -0.65 -4.02 -0.46", "C 0.60 -4.67 -0.39", "F -0.69 -2.77 -0.93", "F -2.05 -1.98 0.93", "F -3.31 0.19 1.05", "F -3.32 1.92 -0.59", "F -1.82 2.77 1.05", "F 0.69 2.77 0.93", "F 2.05 1.98 -0.93", "F 3.31 -0.19 -1.06", "F 3.32 -1.92 0.59", "F 1.82 -2.77 -1.06"]}, "run_times": ["r²SCAN+rVV10 relaxations of the perfect sheet's unit in VASP, at eight lattice constants (2 atoms): 292 s on 8 vCPUs (AMD EPYC).", "starting structures, relaxed by the learned potential PET-MAD-S 1.6, 2 runs (122 atoms): 149 to 703 s each on 4 vCPUs (AMD EPYC).", "r²SCAN+rVV10 relaxation in VASP, with any trials of other spin states, 11 runs (122 to 123 atoms): 2,782 to 25,558 s each on 16 vCPUs (AMD EPYC, Intel Xeon).", "a search for resting places and paths, by the learned potential PET-MAD-S 1.6 (123 atoms): 276 s on 8 vCPUs (Intel Xeon).", "r²SCAN+rVV10 relaxation of one image across its path, in VASP, 17 runs (123 atoms): 988 to 3,088 s each on 16 vCPUs (AMD EPYC, Intel Xeon).", "r²SCAN+rVV10 search for a saddle in VASP, with the guest's vibrations and any trials of other spin states there (123 atoms): 22,044 s on 16 vCPUs (AMD EPYC).", "single points in VASP, with any trials of other spin states, by r²SCAN+rVV10, rev-vdW-DF2, RPBE+D3(0), 3 runs (122 to 123 atoms): 33,355 to 40,435 s each on 16 vCPUs (AMD EPYC).", "single points in VASP, with any trials of other spin states, by r²SCAN+rVV10, HSE06+D3(BJ), 2 runs (122 to 123 atoms): 32,765 to 50,650 s each on 32 vCPUs (AMD EPYC).", "a hybrid's single point in VASP, with no result as it passed its time limit: 54,004 s on 32 vCPUs (Intel Xeon).", "a hybrid's single point in VASP, with no result as it passed its time limit: 54,004 s on 60 vCPUs (AMD EPYC).", "single points in VASP, with any trials of other spin states, by r²SCAN+rVV10 (122 atoms): 11,351 s on 16 vCPUs (AMD EPYC).", "single points in VASP, with any trials of other spin states, by r²SCAN+rVV10, rev-vdW-DF2, RPBE+D3(0) (1 atoms): 269 s on 8 vCPUs (Intel Xeon).", "single points in VASP, with any trials of other spin states, by r²SCAN+rVV10, HSE06+D3(BJ) (1 atoms): 159 s on 8 vCPUs (AMD EPYC).", "single points in VASP, with any trials of other spin states, by r²SCAN+rVV10 (1 atoms): 73 s on 8 vCPUs (AMD EPYC)."]}